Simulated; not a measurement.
{"formula": "KIrZnH6", "space_group": "P312", "property": "Mössbauer parameters", "of": {"nucleus": "193Ir"}, "method": {"name": "r²SCAN", "program": "dft", "known_error": "These runs use's own PAW data, which differ from the ground state's."}, "notes": ["Spin–orbit coupling is left out, which can move the gradients at and beside Ir. In our tests it moved some heavy elements' by next to nothing, and Bi's in Bi₂Se₃ by over half.", "The remaining notes are on the crystal's structure and ground state.", "The gap in r²SCAN is typically 20 to 30% too narrow, by our tests.", "With spin–orbit coupling a gap in r²SCAN is usually too narrow, so it needn't be nearer the real one than the gap without."], "values": {"sites": {"Ir": {"isomer_shift_mm_per_s": 0.17, "quadrupole_splitting_mm_per_s": 0.56, "Vzz_1e21_V_per_m2": 3.62, "asymmetry": 0, "Vzz_axis": "along c"}}}, "structure": {"cell": {"a": 4.606, "c": 5.842}, "sites": [["K", "1a", 0, 0, 0], ["Ir", "1d", "1/3", "2/3", 0.5], ["Zn", "1f", "2/3", "1/3", 0.5], ["H", "6l", 0.0491, 0.3747, 0.3291]], "relaxed_in": "r²SCAN", "starting_structure": "a calculated one from the Alexandria database"}, "ground_state": {"method": "r²SCAN", "program": "dft", "energy_above_hull_meV_per_atom": 0, "magnetic_order": "none"}, "notes_on_the_results": {"notes": ["The parameters are for atoms at rest. Velocities are for the γ ray of 73 keV. The splitting has the sign of eQVzz, for the ground level's tabulated quadrupole moment Q of +751 mb (Stone, IAEA, INDC(NDS)-0833, 2021).", "By Löwdin's projections in the DFT code, Ir's d orbitals hold 8.14 electrons, and dxy + dx²−y² − (dxz + dyz)/2 − dz² is +0.04, with z along the axis of Vzz. These counts move charge from anions to cations, so they compare only between sites with like neighbours, and to about 0.03 electron. A positive imbalance makes Vzz more positive, but uneven p orbitals, which aren't counted, often outweigh it.", "The isomer shift is against Ir metal, from the density at the nucleus by a straight line that is fitted to the measured shifts of 7 sites. So few sites make the known error itself unsure, and five of them are complex ions, which we calculated in salts of our own choice."]}, "run_times": {"this_property": ["r²SCAN single point with electric field gradients (9 atoms, 448 k-points): 16 s on 4 vCPUs (Intel Xeon).", "r²SCAN single point (9 atoms, 448 k-points): 18 s on 4 vCPUs (Intel Xeon).", "Together these used 2.3 vCPU-minutes."]}}